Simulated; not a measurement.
{"formula": "ThOs2Si2", "space_group": "I4/mmm", "property": "electric field gradients and quadrupole couplings", "method": {"name": "r²SCAN", "program": "dft", "known_error": "These runs use's own PAW data, which differ from the ground state's."}, "notes": ["The gradients are for atoms at rest. Vzz is the tensor's principal value of largest size. A coupling is the size of eQVzz/h, for the isotope's tabulated quadrupole moment Q (Stone, IAEA, INDC(NDS)-0833, 2021).", "Spin–orbit coupling is left out, which can move the gradients at and beside Th and Os. In our tests it moved some heavy elements' by next to nothing, and Bi's in Bi₂Se₃ by over half.", "We haven't compared a gradient at Th and Os with measurement, so the known error doesn't cover it."], "caution": "Some of these results are doubtful; see the notes after them.", "structure": {"cell": {"a": 4.224, "c": 9.762}, "sites": [["Th", "2a", 0, 0, 0], ["Os", "4d", 0, 0.5, 0.25], ["Si", "4e", 0, 0, 0.3677]], "relaxed_in": "r²SCAN", "starting_structure": "a calculated one from the Materials Project"}, "values": {"sites": {"Th": {"Vzz_1e21_V_per_m2": -38.6, "asymmetry": 0.0, "isotope": "229Th", "quadrupole_coupling_size_MHz": 2903, "highest_NQR_line_MHz": 871}, "Os": {"Vzz_1e21_V_per_m2": 10.2, "asymmetry": 0.0, "Vzz_axis": "along c", "isotope": "189Os", "quadrupole_coupling_size_MHz": 213, "highest_NQR_line_MHz": 106}, "Si": {"Vzz_1e21_V_per_m2": 2.01, "asymmetry": 0.0}}}, "ground_state": {"method": "r²SCAN", "program": "dft", "energy_above_hull_meV_per_atom": 0, "magnetic_order": "none"}, "notes_on_the_results": {"notes": ["By Löwdin's projections in the DFT code, Os's d orbitals hold 7.22 electrons, and dxy + dx²−y² − (dxz + dyz)/2 − dz² is −0.15, with z along the axis of Vzz. These counts move charge from anions to cations, so they compare only between sites with like neighbours, and to about 0.03 electron. A positive imbalance makes Vzz more positive, but uneven p orbitals, which aren't counted, often outweigh it.", "At Th and Si, a coarser mesh of k-points may change the gradient by up to a quarter, or by 0.04 × 10²¹ V/m² where it is small."]}, "run_times": {"this_property": ["r²SCAN single point with electric field gradients (5 atoms, 4,800 k-points): 64 s on 4 vCPUs (Intel Xeon).", "r²SCAN single point with electric field gradients on a coarser k-mesh as a check (5 atoms, 2,025 k-points): 29 s on 4 vCPUs (Intel Xeon).", "r²SCAN single point (5 atoms, 1,125 k-points): 9 s on 4 vCPUs (AMD EPYC).", "Together these used 6.8 vCPU-minutes."]}}